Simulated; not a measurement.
{"formula": "Rb2Np2S5", "space_group": "Cmce", "property": "orbital make-up of the electronic states", "method": {"name": "r²SCAN+rVV10, with Löwdin's projections of the states", "program": "our DFT code", "known_error": "In our tests on 61 crystals, our DFT code and VASP agreed within 0.05 eV on a centre and 1 point on a share nine times in ten, but another choice of orbitals often changes a share by 10 to 60% of itself, and typically moves a centre by 0.1 eV, or by 0.3 for an early metal's d and 0.7 for a metal's p."}, "notes": ["Our DFT code projects the states on free atoms' orbitals, made orthogonal by Löwdin's method, and our own script averages over energy, so counts and shares are approximate.", "A shell's centre is the mean energy of the middle 80% of its filled states, over all its element's atoms, and its marks are the means around their 10% and 90% points. Its count includes its share of the bonds, so a formally empty shell has one too.", "Energies are from the Fermi level, and states are counted down to −12 eV, or −17 for Rb 4p, Np 6d and S 3p. A shell may have gaps between its marks, so its centre is a mean and needn't be a level. Weight in a distant band can pull a mark far out, and the centre too.", "In reality the 5f states of Np are much changed by spin–orbit coupling and by correlation, which are left out, so their figures are only a rough guide.", "Densities of states are of both spins, and are converged to about 5%, except beside narrow peaks and in dips. Those at the Fermi level are averaged over about 0.1 eV, so beside a steep edge they take in its tail.", "The empty d shell of Rb isn't projected on, though those of Ca, Sr and Ba are. So the other atoms' figures take in part of that weight, and can read up to about a fifth higher than they would beside one of those three.", "The rest of the states lies in shells that aren't named, such as most elements' outer s, or in no orbital, as between the atoms. Most metals' empty p shells aren't projected on, so their neighbours' counts and shares take in part of that weight.", "The d shell of Np is wide enough to take in part of the neighbours' states, so its weight in the filled states and at the Fermi level can be too high.", "These states are calculated without spin–orbit coupling, which would split Rb 4p.", "The remaining notes are on the crystal's structure and ground state.", "A partly filled 5f shell has several states in r²SCAN, and a calculation can end in one that is up to 0.1 eV per atom above the lowest, with another gap and another ranking of the magnetic orders.", "The ground state's moments on neptunium are the spins alone, without the orbital moments that spin–orbit coupling brings. The real moments on neptunium, and their order, may be quite different, or they may vanish.", "r²SCAN puts the filled 5f levels of neptunium too high and the empty ones too low, which can close a gap, and then makes its magnetic order unreliable.", "r²SCAN+rVV10 can give a metal moments that are too large, or that the real one lacks, and can choose the wrong order."], "caution": "The crystal's structure or ground state is in some doubt; see the notes after the results.", "structure": {"cell": {"a": 15.782, "b": 7.658, "c": 7.662}, "sites": [["Rb", "8d", 0.2076, 0, 0], ["Np", "8f", 0, 0.1617, 0.3381], ["S", "4a", 0, 0, 0], ["S", "16g", 0.107, 0.1441, 0.6439]], "relaxed_in": "r²SCAN+rVV10", "starting_structure": "a calculated one from the Open Quantum Materials Database"}, "values": {"filled_shells": {"Rb 4p": {"electrons_per_atom": 6.0, "centre_eV": -11.18, "lower_mark_eV": -11.7, "upper_mark_eV": -11.0}, "Np 6d": {"electrons_per_atom": 2.3, "centre_eV": null, "lower_mark_eV": null, "upper_mark_eV": -1.9}, "Np 5f": {"electrons_per_atom": 3.9, "centre_eV": -1.46, "lower_mark_eV": -2.8, "upper_mark_eV": -0.7}, "S 3p": {"electrons_per_atom": 4.6, "centre_eV": -2.7, "lower_mark_eV": -4.3, "upper_mark_eV": -1.2}}, "states_at_the_fermi_level_per_eV_per_atom": 0.035, "mean_states_per_eV_per_atom_in_ranges_from_the_fermi_level": {"−1.5 to 0 eV": 0.64, "−0.3 to 0 eV": 0.062, "0 to 0.3 eV": 0.21, "0 to 1.5 eV": 0.85}, "shares_at_the_fermi_level_percent": {"S 3p": 48, "Np 5f": 44, "Np 6d": 5, "the rest": 3}, "states_at_the_fermi_level_per_eV_per_atom_of_its_element": {"Np 6d": 0.009, "Np 5f": 0.071, "S 3p": 0.03}}, "ground_state": {"method": "r²SCAN+rVV10", "program": "our DFT code", "energy_above_hull_meV_per_atom": 38, "magnetic_order": "ferromagnetic", "kind_of_order_is_decided_in_this_method": false}, "notes_on_the_results": {"notes": ["Part of Np 6d lies far down, among the s bands, which pull its lower mark down to −12.5 eV, and can pull its centre too, which comes out at −4.98 eV, so neither is given as a value.", "Within 1.5 eV of the Fermi level the density of states, per eV and atom and averaged over about 0.1 eV, is highest (1.46) at −1.20 eV. It stays above half of that from −1.48 to −0.78 eV. Within 1.5 eV of the Fermi level it is lowest (0.032) at −0.05 eV.", "The remaining notes are on the crystal's structure and ground state.", "The magnetic order is undecided, since the lowest states are too close to rank with confidence.", "The ground state's bands, in r²SCAN+rVV10, touch or overlap only slightly, and that functional can close a real gap."]}, "run_times": {"this_property": ["Our DFT code, r²SCAN+rVV10 single point with density of states (18 atoms, 5×5×5 k-mesh, 900-point k-mesh for the density of states, spin-polarised): 1.7 min on 16 vCPUs (AMD EPYC)."]}}